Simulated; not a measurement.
{"material": "YB₁₂ on 4H-SiC(000-1)", "family": "contacts to silicon carbide", "design": {"semiconductor": "4H-SiC", "face": "(000-1)", "contact": "YB12"}, "name": "YB₁₂ on 4H-SiC(000-1)", "semiconductor": "4H-SiC", "semiconductor_face": "(000-1)", "contact": "YB12", "contact_structure": "relaxed from COD 2310102", "contact_space_group": "Fm-3m", "spin": "none, so any magnetic order is left out", "terminating_element": null, "segregated_element": null, "method": "Periodic cells of alternating semiconductor and contact, each with two interfaces and its own orientation of the contact, which takes the strain. The learned potential PET-MAD chose each cell's endings and arrangement. Our DFT code then relaxed all but the semiconductor's middle in r²SCAN (PAW, 480 eV). A barrier joins r²SCAN's Fermi level to the bulk's HSE06 band edges through the electrostatic potential in that middle, with spin–orbit coupling in the valence edge. It is the named face's, and the interface energy is the mean of that face's and the opposite one's. The interface energy is against the bulk semiconductor and the strained contact, whose strain energy is the learned potential's, at the chemical potentials given, which are in the middle of any range that is left free, and against the pure element for any added atoms. That with no reservoir has each cell at the potentials that favour it least, of those that the two crystals allow. A relaxation has settled once its forces are under 0.12 eV/Å and the next step promises under 0.03 eV, or once they are under 0.35 eV/Å and two steps have gained under 0.03 eV.", "check_against_measurements": {"summary": "This method failed its comparison with measurements on such contacts. Against 8 published barriers of cleanly laid or reacted contacts on bare 6H-SiC, it was 0.39 eV off (root mean square), and 0.18 eV too high on average. Seven more, on oxygen-covered 3C-SiC, were 0.71 eV too low. Over all 15, the difference between two contacts was 0.51 eV off, which is worse than the 0.41 eV of predicting none, and had the right sign in only 12 of 23 pairs that differ by 0.2 eV or more. Most compounds, and interface energies, are unchecked. The calculated gaps are 0.11 to 0.14 eV under the measured ones in Hara's thesis (Kyoto University). So these values are this method's, and aren't known to be a real contact's.", "properties": {}}, "notes": ["with one cell, the barrier is that of the arrangement found, and another search could give a different one", "on this polar face the barrier is rough, as the potential's slope in the semiconductor's middle is followed in a straight line to the face", "every interface is clean and at 0 K; the search lets the outer 3 to 4 Å of each crystal mix, which for a reactive metal can take up most or all of the contact, as that may be only 11 Å thick", "the search is short and can miss the lowest arrangement, and the barriers have no image lowering or band bending", "the k-mesh is shifted to leave out the zone's centre, so states at a band's very edge aren't sampled; a negative barrier means that the Fermi level lies in the band, and its size is rough", "VASP supplied the band edges' small steps from the k-mesh to the true extrema, and the spin–orbit shift", "the search could add or remove outer atoms, so the element that meets the contact needn't be the one that usually ends this face"], "electron_barrier_eV": 1.6, "hole_barrier_eV": 1.54, "hse06_band_gap_eV": 3.14, "interface_energy_J_per_m2": 1.53, "interface_energy_with_no_reservoir_J_per_m2": 1.81, "values_are": "means over the cells", "cells_without_a_result": 0, "barrier_standard_error_eV": 0.27, "barrier_standard_error_is": "from the 0.27 eV by which such a contact's cells usually scatter", "chemical_potentials_against_the_elements_eV": {"Si": -0.36, "C": -0.36, "Y": -1.74, "B": -0.14}, "cells": [{"contact_face": "(111)", "contact_strains_percent": [0.6, 0.6], "area_angstrom2": 24.6, "formula": "C27B42Si27Y4", "electron_barrier_eV": 1.6, "hole_barrier_eV": 1.54, "interface_energy_J_per_m2": 1.53, "rough_electron_barrier_at_the_opposite_face_eV": 2.5, "k_mesh": [6, 6, 1], "largest_force_eV_per_angstrom": 0.087, "relaxation_settled": true, "thickest_mixed_layer_angstrom": 0.0, "contact_atoms": 46, "contact_atoms_over_3.6_angstrom_from_the_semiconductors": 32, "structure_from_the_learned_potential": {"lattice_angstrom": [[4.614, 2.664, 0.0], [-4.614, 2.664, 0.0], [1.541, 0.875, 38.495]], "species": ["B", "B", "B", "B", "B", "B", "B", "B", "B", "Y", "B", "B", "B", "Si", "Si", "Si", "C", "C", "C", "Si", "Si", "Si", "C", "C", "C", "Si", "Si", "Si", "C", "C", "C", "Si", "Si", "Si", "C", "C", "C", "Si", "Si", "Si", "C", "C", "C", "Si", "Si", "Si", "C", "C", "C", "Si", "Si", "Si", "C", "C", "C", "Si", "Si", "Si", "C", "C", "C", "Si", "Si", "Si", "C", "C", "C", "B", "B", "B", "Y", "B", "B", "B", "B", "B", "B", "B", "B", "B", "B", "B", "B", "Y", "B", "B", "B", "B", "B", "B", "B", "B", "B", "B", "B", "B", "Y", "B", "B", "B"], "cartesian_positions_angstrom": [[-1.487, 2.636, -15.181], [1.533, 2.726, -15.18], [-0.051, 5.292, -15.17], [0.02, 1.77, -15.143], [1.531, 4.462, -15.138], [-1.553, 4.421, -15.13], [-2.445, 2.734, -13.704], [0.506, 0.762, -13.7], [1.933, 1.855, -13.699], [0.002, 3.557, -12.96], [-1.861, 1.858, -12.353], [-0.545, 0.688, -12.351], [2.4, 2.797, -12.349], [-1.598, 2.575, -10.425], [-0.047, 0.102, -10.424], [1.65, 2.66, -10.423], [0.0, 3.555, -9.936], [-3.075, 3.554, -9.766], [-1.536, 0.892, -9.617], [0.0, 3.555, -7.951], [-3.075, 3.554, -7.888], [3.077, 3.555, -7.81], [1.515, 4.443, -7.247], [0.013, 1.798, -7.247], [-1.527, 4.422, -7.247], [0.007, 1.788, -5.358], [1.526, 4.442, -5.358], [-1.532, 4.431, -5.358], [1.538, 0.889, -4.718], [-1.537, 0.89, -4.729], [0.0, 3.554, -4.709], [1.538, 0.888, -2.832], [-1.538, 0.888, -2.832], [0.0, 3.552, -2.832], [-1.538, 2.664, -2.209], [0.0, 0.0, -2.209], [1.538, 2.664, -2.209], [-1.538, 2.664, -0.315], [0.0, 0.0, -0.315], [1.538, 2.664, -0.315], [1.538, 0.888, 0.315], [-1.538, 0.888, 0.315], [0.0, 3.552, 0.315], [1.538, 0.888, 2.203], [-1.538, 0.888, 2.203], [0.0, 3.552, 2.203], [0.0, 1.776, 2.826], [1.538, 4.44, 2.826], [-1.538, 4.44, 2.826], [-0.001, 1.775, 4.723], [1.538, 4.439, 4.722], [-1.538, 4.439, 4.721], [1.538, 0.887, 5.353], [-1.539, 0.885, 5.354], [-0.001, 3.552, 5.353], [3.075, 3.546, 7.244], [-0.004, 3.551, 7.243], [-3.074, 3.551, 7.244], [-1.537, 2.651, 7.869], [1.527, 2.665, 7.869], [0.007, 0.004, 7.868], [-1.523, 2.642, 9.766], [1.514, 2.656, 9.767], [0.008, 0.018, 9.767], [-3.044, 3.558, 10.41], [-0.026, 3.57, 10.411], [3.069, 3.515, 10.41], [-0.794, 3.718, 11.875], [2.076, 1.484, 11.874], [3.32, 2.778, 11.874], [1.536, 4.433, 12.556], [-0.4, 2.745, 13.243], [1.041, 1.627, 13.246], [-0.65, 0.939, 13.247], [-1.524, 2.639, 14.676], [-4.612, 2.678, 14.681], [1.516, 2.646, 14.686], [-3.026, 3.505, 14.722], [0.003, 3.608, 14.724], [3.017, 3.515, 14.729], [0.543, 0.89, 16.162], [-1.036, 1.743, 16.164], [0.489, 2.683, 16.169], [-1.538, 4.43, 16.855], [-3.578, 2.677, 17.555], [-2.04, 1.755, 17.56], [1.002, 3.546, 17.565], [4.602, 2.653, 19.01], [3.102, 3.518, 19.01], [-3.075, 3.571, 19.016], [1.538, 2.637, 19.018], [-1.524, 2.652, 19.028], [-0.026, 3.517, 19.028], [2.074, 3.545, 20.47], [0.502, 4.417, 20.476], [-2.576, 2.677, 20.48], [0.002, 1.765, 21.184], [2.588, 2.683, 21.868], [-0.501, 4.402, 21.872], [-2.084, 3.553, 21.875]]}, "structure_relaxed_in_r2scan": {"lattice_angstrom": [[4.614, 2.664, 0.0], [-4.614, 2.664, 0.0], [1.518, 0.879, 38.512]], "species": ["B", "B", "B", "B", "B", "B", "B", "B", "B", "Y", "B", "B", "B", "Si", "Si", "Si", "C", "C", "C", "Si", "Si", "Si", "C", "C", "C", "Si", "Si", "Si", "C", "C", "C", "Si", "Si", "Si", "C", "C", "C", "Si", "Si", "Si", "C", "C", "C", "Si", "Si", "Si", "C", "C", "C", "Si", "Si", "Si", "C", "C", "C", "Si", "Si", "Si", "C", "C", "C", "Si", "Si", "Si", "C", "C", "C", "B", "B", "B", "Y", "B", "B", "B", "B", "B", "B", "B", "B", "B", "B", "B", "B", "Y", "B", "B", "B", "B", "B", "B", "B", "B", "B", "B", "B", "B", "Y", "B", "B", "B"], "cartesian_positions_angstrom": [[-1.481, 2.644, -15.178], [1.54, 2.71, -15.172], [-0.027, 5.29, -15.183], [0.025, 1.773, -15.155], [1.54, 4.449, -15.142], [-1.533, 4.424, -15.15], [-2.453, 2.699, -13.702], [0.511, 0.778, -13.708], [1.983, 1.835, -13.702], [0.005, 3.55, -12.955], [-1.85, 1.864, -12.345], [-0.527, 0.69, -12.362], [2.409, 2.784, -12.356], [-1.61, 2.585, -10.41], [-0.042, 0.102, -10.409], [1.637, 2.652, -10.408], [-0.004, 3.555, -9.918], [-3.079, 3.556, -9.749], [-1.541, 0.89, -9.626], [-0.003, 3.554, -7.933], [-3.079, 3.554, -7.872], [3.074, 3.554, -7.813], [1.518, 4.442, -7.242], [0.006, 1.793, -7.242], [-1.532, 4.426, -7.243], [0.004, 1.787, -5.354], [1.525, 4.441, -5.354], [-1.534, 4.431, -5.354], [1.536, 0.889, -4.716], [-1.54, 0.889, -4.725], [-0.002, 3.553, -4.707], [1.538, 0.888, -2.832], [-1.538, 0.888, -2.832], [0.0, 3.552, -2.832], [-1.538, 2.664, -2.209], [0.0, 0.0, -2.209], [1.538, 2.664, -2.209], [-1.538, 2.664, -0.315], [0.0, 0.0, -0.315], [1.538, 2.664, -0.315], [1.538, 0.888, 0.315], [-1.538, 0.888, 0.315], [0.0, 3.552, 0.315], [1.538, 0.888, 2.203], [-1.538, 0.888, 2.203], [0.0, 3.552, 2.203], [0.0, 1.776, 2.826], [1.538, 4.44, 2.826], [-1.538, 4.44, 2.826], [0.002, 1.776, 4.719], [1.539, 4.44, 4.719], [-1.537, 4.44, 4.716], [1.542, 0.889, 5.353], [-1.536, 0.886, 5.354], [-0.0, 3.553, 5.353], [3.078, 3.55, 7.24], [0.001, 3.553, 7.238], [-3.072, 3.554, 7.238], [-1.534, 2.655, 7.865], [1.531, 2.668, 7.865], [0.011, 0.006, 7.865], [-1.518, 2.648, 9.758], [1.52, 2.655, 9.76], [0.008, 0.025, 9.758], [-3.043, 3.563, 10.411], [-0.021, 3.575, 10.416], [3.073, 3.521, 10.406], [-0.789, 3.7, 11.888], [2.064, 1.498, 11.892], [3.311, 2.781, 11.881], [1.544, 4.438, 12.54], [-0.43, 2.723, 13.236], [1.041, 1.647, 13.244], [-0.617, 0.911, 13.233], [-1.531, 2.647, 14.686], [-4.605, 2.665, 14.676], [1.525, 2.656, 14.685], [-3.033, 3.508, 14.723], [0.007, 3.596, 14.708], [3.027, 3.521, 14.712], [0.529, 0.876, 16.163], [-1.034, 1.749, 16.163], [0.5, 2.67, 16.161], [-1.544, 4.43, 16.844], [-3.59, 2.668, 17.561], [-2.041, 1.758, 17.56], [1.01, 3.534, 17.562], [4.594, 2.659, 19.022], [3.093, 3.527, 19.017], [-3.083, 3.568, 19.024], [1.531, 2.633, 19.023], [-1.53, 2.66, 19.02], [-0.028, 3.527, 19.023], [2.06, 3.536, 20.479], [0.493, 4.419, 20.479], [-2.572, 2.669, 20.482], [-0.002, 1.764, 21.208], [2.57, 2.672, 21.879], [-0.514, 4.409, 21.878], [-2.078, 3.543, 21.88]]}}], "notes_on_the_results": {"notes": ["the search could add or remove atoms at the chemical potentials given, as if from a reservoir, and the interface energy includes what that gained; had the two crystals been their only source, with pure elements left over, the same cells would give 1.81 J/m², or less if those elements reacted in turn"]}, "run_times": ["structure search with the learned potential PET-MAD (100 atoms): 570 s on 16 vCPUs (Intel Xeon).", "r²SCAN relaxation in our DFT code (100 atoms): 107 s on 16 vCPUs (Intel Xeon).", "r²SCAN single point in our DFT code (100 atoms): 97 s on 16 vCPUs (AMD EPYC)."]}